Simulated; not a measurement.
{"formula": "CsTi(SO4)2", "space_group": "P-1", "property": "electric field gradients and quadrupole couplings", "method": {"name": "r²SCAN+U (U = 1.4 eV on Ti)", "program": "dft", "known_error": "In our tests on 74 crystals, none a known magnet or with a U, 83 quadrupole couplings lay typically 10% from the measured ones, but small ones can be far off, and in four salts with nearly degenerate d orbitals Fe's Mössbauer splittings were mostly 1.6 to 3 times too large."}, "notes": ["The gradients are for atoms at rest. Vzz is the tensor's principal value of largest size. A coupling is the size of eQVzz/h, for the isotope's tabulated quadrupole moment Q (Stone, IAEA, INDC(NDS)-0833, 2021). A site's number counts its element's sites in the structure's order.", "The gradients are those of the magnetic state, whose order, uneven filling of the orbitals or slight distortion can give a site a gradient or an asymmetry that the structure's symmetry forbids. Where it makes a site's atoms differ, the largest is given. An NQR line leaves out the hyperfine field of that order, which would split it.", "The remaining notes are on the crystal's structure and ground state.", "r²SCAN+U can choose the wrong magnetic order, or give one to a crystal that really has none.", "A U can give moments to a compound with one d electron that really has none, as it does the metal SrVO₃, and VO₂, whose ions really pair.", "With a U, an order of the d orbitals can distort a crystal far more than it really does."], "caution": "The crystal's structure or ground state is in some doubt; see the notes after the results.", "structure": {"cell": {"a": 4.956, "b": 4.969, "c": 8.821, "alpha": 89.94, "beta": 89.53, "gamma": 60.67}, "sites": [["Cs", "1a", 0, 0, 0], ["Ti", "1b", 0, 0, 0.5], ["S", "2i", 0.3411, 0.3305, 0.3048], ["O", "2i", 0.0927, 0.2709, 0.365], ["O", "2i", 0.2945, 0.6268, 0.3669], ["O", "2i", 0.3304, 0.3393, 0.1404], ["O", "2i", 0.3541, 0.9235, 0.645]], "relaxed_in": "r²SCAN+U (U = 1.4 eV on Ti)", "starting_structure": "a calculated one, made by putting other elements into a structure from the Materials Project or the Crystallography Open Database and relaxing it with the learned potential PET-OMat"}, "values": {"sites": {"Cs": {"Vzz_1e21_V_per_m2": 5.25, "asymmetry": 0.11, "isotope": "133Cs", "quadrupole_coupling_size_MHz": 0.435, "highest_NQR_line_MHz": 0.093}, "Ti": {"Vzz_1e21_V_per_m2": 8.25, "asymmetry": 0.23, "Vzz_axis": "at 25° to its shortest bond (to O)", "isotope": "49Ti", "quadrupole_coupling_size_MHz": 49.3, "highest_NQR_line_MHz": 10.5}, "S": {"Vzz_1e21_V_per_m2": -2.98, "asymmetry": 0.44, "isotope": "33S", "quadrupole_coupling_size_MHz": 5.01, "highest_NQR_line_MHz": 2.58}, "O1": {"Vzz_1e21_V_per_m2": 14.2, "asymmetry": 0.08, "isotope": "17O", "quadrupole_coupling_size_MHz": 8.79, "highest_NQR_line_MHz": 2.63}, "O2": {"Vzz_1e21_V_per_m2": 14.2, "asymmetry": 0.11, "isotope": "17O", "quadrupole_coupling_size_MHz": 8.76, "highest_NQR_line_MHz": 2.62}, "O3": {"Vzz_1e21_V_per_m2": 12.9, "asymmetry": 0.02, "isotope": "17O", "quadrupole_coupling_size_MHz": 7.97, "highest_NQR_line_MHz": 2.39}, "O4": {"Vzz_1e21_V_per_m2": 14.1, "asymmetry": 0.06, "isotope": "17O", "quadrupole_coupling_size_MHz": 8.74, "highest_NQR_line_MHz": 2.62}}}, "ground_state": {"method": "r²SCAN+U", "program": "dft", "energy_above_hull_meV_per_atom": 0, "magnetic_order": "ferromagnetic", "kind_of_order_is_decided_in_this_method": false}, "notes_on_the_results": {"notes": ["The remaining notes are on the crystal's structure and ground state.", "The crystal's relaxation began in space group P-3 with 12 atoms in the primitive cell, and didn't keep that symmetry.", "The magnetic order is undecided, since the lowest states are too close to rank with confidence.", "The electrons with a U may settle in several states, and this is the lowest that a search found in this cell."]}, "run_times": {"this_property": ["r²SCAN+U single point with electric field gradients (12 atoms, 256 k-points, spin-polarised): 37 s on 16 vCPUs (Intel Xeon)."]}}